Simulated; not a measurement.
{"formula": "Hf(HPO4)2·H2O", "space_group": "P2_1/c", "property": "point defect", "of": {"defect": "Cl on O's site", "site": ["O", "4e", 0.2719, 0.722, 0.7658]}, "method": {"name": "HSE06 supercell at one k-point, with the atoms held where r²SCAN+rVV10 left them after a search in PBEsol, and corrected for its size", "program": "VASP 6.6.1, with our DFT code for the band gap and the permittivities, and pydefect 0.10.1 for the correction"}, "notes": ["Only the nearest neighbours are listed, so longer bonds may be left out.", "The remaining notes are on the crystal's structure and ground state.", "The gap in r²SCAN+rVV10 is typically 20 to 30% too narrow, by our tests."], "caution": "Some of these results are doubtful; see the notes after them.", "values": {"host_band_gap_eV": 7.67, "stable_charges": [1, -1], "transition_levels": [{"charges": "+1/-1", "above_valence_band_eV": 4.45, "below_conduction_band_eV": 3.22}]}, "structure": {"cell": {"a": 8.872, "b": 5.125, "c": 16.065, "beta": 111.76}, "sites": [["Hf", "4e", 0.2412, 0.2498, 0.4892], ["H", "4e", 0.16, 0.1012, 0.2437], ["H", "4e", 0.2073, 0.6189, 0.2508], ["H", "4e", 0.3251, 0.77, 0.3305], ["H", "4e", 0.4286, 0.7416, 0.7302], ["P", "4e", -0.0057, 0.7502, 0.3845], ["P", "4e", 0.4779, 0.757, 0.6074], ["O", "4e", 0.0476, 0.0296, 0.9112], ["O", "4e", 0.0933, 0.2416, 0.7207], ["O", "4e", 0.1243, 0.1554, 0.5737], ["O", "4e", 0.138, 0.5642, 0.9068], ["O", "4e", 0.2719, 0.722, 0.7658], ["O", "4e", 0.3336, 0.5785, 0.5622], ["O", "4e", 0.3704, 0.1668, 0.908], ["O", "4e", 0.437, 0.0377, 0.5737], ["O", "4e", 0.4769, 0.2459, 0.7893]], "relaxed_in": "r²SCAN+rVV10", "starting_structure": "a calculated one from the Materials Project"}, "ground_state": {"method": "r²SCAN+rVV10", "program": "our DFT code", "energy_above_hull_meV_per_atom": 0, "magnetic_order": "none"}, "notes_on_the_results": {"notes": ["Charges from +1 to −1 were calculated, in a supercell of 128 atoms whose images lie 10.2 Å apart. There, at one mean-value k-point, away from Γ, VASP relaxed 14 defect structures with PBEsol, and then, with r²SCAN+rVV10, the best at each charge that the defect held. A relaxation stops, often at its first step in the second functional, once it is predicted to gain under 4 meV more in the first or 8 meV in the second, and that gain is counted. One that runs out of steps may have up to 50 meV left. The size correction (after Kumagai and Oba) uses a static permittivity of 5.3 to 7.5 by axis. Of three sites it is on the one that is lowest at a charge of +1, by 1.10 and 1.10 eV in PBEsol. Its other charges were started only there, and on another site its levels may differ. Of the nine sites that O has, only three were calculated.", "VASP then ran HSE06 on three of the defect's structures and on the perfect cell, with the atoms held. Those are the states that were stable in r²SCAN or might become so, and the hybrid hasn't tested any other charge. The valence-band top is the perfect cell's highest level, moved by r²SCAN's step from its k-point to the true top, and the gap of 7.7 eV is HSE06's by our DFT code. These values leave out spin–orbit coupling, which narrows the ground state's gap by 0.05 eV.", "As the Fermi level rises through the gap, the defect's charge goes from +1 to −1. (+1/−1) lies 4.45 eV above the valence-band top and 3.22 eV below the conduction-band bottom. It takes more than one electron at once (negative U), and there the charge 0 lies 1.78 eV higher.", "Counting from the valence-band top, the study from r²SCAN+rVV10's energies, in the same gap, has (+1/−1) at 4.33 eV.", "At a charge of +1, it has 4 H at 1.86 to 2.15 Å, where O had 4 H at 0.97 to 1.90 Å, and 3 H atoms have moved 1.1 to 1.2 Å off their sites. At a charge of −1, it has 2 H at 1.82 Å, where O had 4 H at 0.97 to 1.90 Å (of which 2 H are now 2.26 to 3.01 Å away), and lies 0.4 Å off the site, and 2 H atoms have moved 1.7 to 2.3 Å off their sites.", "HSE06 often makes so wide a gap too narrow, by a few tenths of an eV or, in the widest, by over 2 eV, so levels may lie further from one edge or both than is given, and one just inside the true gap may be missed."], "on_the_method": {"known_error": "Twenty donors' levels were 0.13 eV from measured ones on average, but the eight deeper than 0.1 eV were 0.3 off and the worst 1.2."}}, "run_times": {"this_property": ["Our DFT code, r²SCAN single point, 2 runs (64 atoms): 12 s (18 k-points) and 21 s (60 k-points) on 16 vCPUs (AMD EPYC).", "Our DFT code, r²SCAN single point with band energies, 3 runs (64 atoms): from 10 s (30 k-points, bands at 4 k-points) to 25 s (18 k-points, bands at 21 k-points) on 16 vCPUs (AMD EPYC), summing to 55 s.", "Our DFT code, HSE06 single point with band energies (64 atoms, 8 k-points, bands at 1 k-point): 4.8 min on 16 vCPUs (AMD EPYC).", "Our DFT code, r²SCAN DFPT Γ-point phonons, permittivity and Born charges with their ground state (64 atoms, 18 k-points): 85 min on 16 vCPUs (AMD EPYC).", "pydefect, finite-size charge corrections, 17 runs: 2 to 3 s each on 4 vCPUs, summing to 41 s.", "Its runs, timed or not, include those on the perfect crystal, and the semilocal search for the defect's structures."]}}